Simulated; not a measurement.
{"formula": "La2RhZn7", "space_group": "P-4m2", "property": "relaxed structure and formation energy", "method": {"name": "r²SCAN", "program": "dft", "known_error": "On alloys and other crystals with few anions or none in our tests, it missed measured formation enthalpies by 0.05 eV per atom and volumes by 1.5% on average. Its competing phases and elements may have used any of our builds. Put on one zero, their energies agreed within 0.13 meV per atom in nine of ten, but about one magnetic run in fifty ended in another state."}, "notes": ["A learned potential took the relaxation's first steps, and DFT finished it. No distortion of lower symmetry was looked for, except any that an order of spins or orbitals brings, so the crystal may be unstable against one.", "The hull is built from a list of measured and predicted phases of these elements, in the same method. Most of those were relaxed by a learned potential and then loosely by DFT, which in a few left the potential's cell as it was.", "In our tests the cohesive energies of 22 transition metals missed by 0.4 eV per atom on average, and a compound carries its elements' errors in proportion.", "The states at the Fermi level are averaged over about 0.1 eV.", "A label such as Zn1 counts that element's sites, in the structure's order.", "The formation energy is relative to double hcp La, fcc Rh and hcp Zn.", "Our list of phases has no other structure of this formula, so none was compared."], "structure": {"cell": {"a": 4.35, "c": 10.087}, "sites": [["La", "2g", 0, 0.5, 0.2407], ["Rh", "1a", 0, 0, 0], ["Zn", "1b", 0.5, 0.5, 0], ["Zn", "1c", 0.5, 0.5, 0.5], ["Zn", "1d", 0, 0, 0.5], ["Zn", "2g", 0, 0.5, 0.6275], ["Zn", "2g", 0, 0.5, 0.8741]], "relaxed_in": "r²SCAN", "before_relaxation": {"source": "a calculated one from the Alexandria database", "space_group": "P-4m2", "cell": {"a": 4.346, "c": 10.365}, "sites": [["La", "2g", 0, 0.5, 0.2425], ["Rh", "1a", 0, 0, 0], ["Zn", "1b", 0.5, 0.5, 0], ["Zn", "1c", 0.5, 0.5, 0.5], ["Zn", "1d", 0, 0, 0.5], ["Zn", "2g", 0, 0.5, 0.6294], ["Zn", "2g", 0, 0.5, 0.8704]]}}, "values": {"formation_energy_eV_per_atom": -0.398, "energy_above_hull_meV_per_atom": 64, "cohesive_energy_eV_per_atom": 2.76, "band_gap_eV": 0.0, "states_at_fermi_level_per_eV_per_atom": 0.57, "unenhanced_sommerfeld_coefficient_mJ_per_K2_per_mol_of_atoms": 1.34, "density_g_per_cm3": 7.29, "volume_Å3_per_atom": 19.09, "magnetic_order": "none", "dimensions_of_bonding": 3, "is_polar": false, "nearest_neighbours_Å": {"Zn–Zn": 2.49, "Rh–Zn": 2.52, "La–Rh": 3.26}, "neighbours": {"La": "2 Rh at 3.26 Å and 14 Zn at 3.26 to 3.40 Å", "Rh": "8 Zn (4 at 2.52 and 4 at 3.08 Å) and 4 La at 3.26 Å", "Zn1": "4 Zn at 2.52 Å, 4 Rh at 3.08 Å and 4 La at 3.26 Å [distorted cuboctahedron]", "Zn2 and Zn3": "8 Zn (4 at 2.53 and 4 at 3.08 Å) and 4 La at 3.40 Å", "Zn4": "5 Zn (1 at 2.49 and 4 at 2.53 Å) and 4 La at 3.35 Å", "Zn5": "3 Zn (1 at 2.49 and 2 at 2.52 Å), 2 Rh at 2.52 Å and 4 La at 3.29 Å"}, "lowest_mixture_of_other_formulas": [{"formula": "LaZn4", "space_group": "Cmcm", "share_of_atoms": 0.667, "formation_energy_eV_per_atom": -0.372, "structure_is_from": "the Materials Project"}, {"formula": "LaRh2Zn3", "space_group": "P6/mmm", "share_of_atoms": 0.2, "formation_energy_eV_per_atom": -0.65, "structure_is_from": "our own calculations"}, {"formula": "LaRhZn2", "space_group": "Pnma", "share_of_atoms": 0.133, "formation_energy_eV_per_atom": -0.626, "structure_is_from": "our own calculations"}], "energy_above_that_mixture_meV_per_atom": 64}, "notes_on_the_results": {"notes": ["No lower state came from starting with parallel spins."]}, "run_times": {"relaxation_and_ground_state": ["The learned potential PET-MAD, first guess at the structure, which DFT may not use (10 atoms): 11 s on 4 vCPUs (AMD EPYC).", "r²SCAN single point, 5 runs (10 atoms): from 14 s (192 k-points, light settings) to 32 s (486 k-points) on 4 vCPUs (AMD EPYC), summing to 1.9 min.", "r²SCAN relaxation (10 atoms, 196 k-points, 6 steps): 33 s on 4 vCPUs (AMD EPYC).", "r²SCAN relaxation (10 atoms, 486 k-points, 6 steps): 20 s on 16 vCPUs (AMD EPYC).", "r²SCAN single point with band energies (10 atoms, 256 k-points, bands at 126 k-points): 12 s on 16 vCPUs (AMD EPYC).", "Together these used 19 vCPU-minutes."]}}